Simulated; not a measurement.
{"formula": "Hf6Pd7Al16", "space_group": "Fm-3m", "property": "shifts of the vibrations at Γ with pressure", "method": {"name": "harmonic modes at Γ, from force constants by perturbation theory in r²SCAN, in cells with 2% less and more volume, with the shape and atoms relaxed", "program": "The DFT code, with our own scripts for the modes and their slopes", "known_error": "In our only test on a metal, Sb, the slope was nearly twice the measured one, while in 14 insulators without moments, half of 62 measured slopes, all under 10 cm⁻¹ per GPa, were met within 0.4."}, "notes": ["A Grüneisen parameter is −d ln ν/d ln V, and a slope is that times the frequency over the bulk modulus, both at zero pressure and 0 K.", "In our tests, two codes' Grüneisen parameters differed by up to 0.15 for lines above 170 cm⁻¹, and mostly by up to 0.4 for those from 90 to 150, and none under 90 was compared. For a line near 90 cm⁻¹ that pressure softens fast, they were −5.9 and −4.4.", "In our tests on 20 non-magnetic metals in r²SCAN, 1.5 times the k-points along each axis changed the highest line's Grüneisen parameter by 3% or less in 18, and by 10 and 14% in the other two.", "The k-points can move a metal's low modes far: in our tests a denser mesh raised one by half in one metal, and made a large imaginary one real in another.", "The values leave out spin–orbit coupling."], "caution": "Some of these results are doubtful; see the notes after them.", "structure": {"cell": {"a": 12.313}, "sites": [["Hf", "24e", 0.3171, 0, 0], ["Pd", "4a", 0, 0, 0], ["Pd", "24d", 0, 0.25, 0.25], ["Al", "32f", 0.1202, 0.1202, 0.1202], ["Al", "32f", 0.3341, 0.3341, 0.3341]], "relaxed_in": "r²SCAN", "starting_structure": "a calculated one from the Materials Project"}, "values": {"highest_mode_slope_cm-1_per_GPa": 4.1, "highest_mode_gruneisen_parameter": 1.51, "least_gruneisen_parameter_of_modes_from_50_cm-1": 1.2, "modes": [{"frequency_cm-1": 63, "symmetry": "Eg", "allowed_in": "Raman", "gruneisen_parameter": 1.2, "slope_cm-1_per_GPa": 0.6, "kinetic_energy_and_motion": "Hf 100%"}, {"frequency_cm-1": 80, "symmetry": "T2u", "allowed_in": "neither Raman nor infrared", "gruneisen_parameter": 2.5, "slope_cm-1_per_GPa": 1.4, "kinetic_energy_and_motion": "Pd 89%"}, {"frequency_cm-1": 83, "symmetry": "T1u", "allowed_in": "infrared", "gruneisen_parameter": 2.3, "slope_cm-1_per_GPa": 1.3, "kinetic_energy_and_motion": "Pd 60%, Hf 35%"}, {"frequency_cm-1": 111, "symmetry": "T1u", "allowed_in": "infrared", "gruneisen_parameter": 1.6, "slope_cm-1_per_GPa": 1.3, "kinetic_energy_and_motion": "Hf 73%, Pd 22%"}, {"frequency_cm-1": 112, "symmetry": "T2g", "allowed_in": "Raman", "gruneisen_parameter": 1.4, "slope_cm-1_per_GPa": 1.1, "kinetic_energy_and_motion": "Hf 90%"}, {"frequency_cm-1": 120, "symmetry": "A1g", "allowed_in": "Raman", "gruneisen_parameter": 1.4, "slope_cm-1_per_GPa": 1.1, "kinetic_energy_and_motion": "Hf 100%"}, {"frequency_cm-1": 122, "symmetry": "T2u", "allowed_in": "neither Raman nor infrared", "gruneisen_parameter": 1.9, "slope_cm-1_per_GPa": 1.6, "kinetic_energy_and_motion": "Pd 68%, Hf 24%"}, {"frequency_cm-1": 126, "symmetry": "T1g", "allowed_in": "neither Raman nor infrared", "gruneisen_parameter": 1.5, "slope_cm-1_per_GPa": 1.3, "kinetic_energy_and_motion": "Hf 99%"}, {"frequency_cm-1": 134, "symmetry": "T1u", "allowed_in": "infrared", "gruneisen_parameter": 2.1, "slope_cm-1_per_GPa": 2.0, "kinetic_energy_and_motion": "Pd 97%"}, {"frequency_cm-1": 139, "symmetry": "T2u", "allowed_in": "neither Raman nor infrared", "gruneisen_parameter": 1.2, "slope_cm-1_per_GPa": 1.2, "kinetic_energy_and_motion": "Hf 71%, Pd 27%"}, {"frequency_cm-1": 141, "symmetry": "T1u", "allowed_in": "infrared", "gruneisen_parameter": 1.7, "slope_cm-1_per_GPa": 1.7, "kinetic_energy_and_motion": "Pd 60%, Hf 32%"}, {"frequency_cm-1": 147, "symmetry": "Eu", "allowed_in": "neither Raman nor infrared", "gruneisen_parameter": 1.7, "slope_cm-1_per_GPa": 1.7, "kinetic_energy_and_motion": "Pd 89%"}, {"frequency_cm-1": 169, "symmetry": "T1u", "allowed_in": "infrared", "gruneisen_parameter": 1.9, "slope_cm-1_per_GPa": 2.2, "kinetic_energy_and_motion": "Pd 95%"}, {"frequency_cm-1": 191, "symmetry": "A2u", "allowed_in": "neither Raman nor infrared", "gruneisen_parameter": 2.17, "slope_cm-1_per_GPa": 2.9, "kinetic_energy_and_motion": "Pd 95%"}, {"frequency_cm-1": 202, "symmetry": "T1g", "allowed_in": "neither Raman nor infrared", "gruneisen_parameter": 2.04, "slope_cm-1_per_GPa": 2.9, "kinetic_energy_and_motion": "Al 100%"}, {"frequency_cm-1": 202, "symmetry": "Eu", "allowed_in": "neither Raman nor infrared", "gruneisen_parameter": 1.92, "slope_cm-1_per_GPa": 2.7, "kinetic_energy_and_motion": "Al 100%"}, {"frequency_cm-1": 226, "symmetry": "T1u", "allowed_in": "infrared", "gruneisen_parameter": 2.13, "slope_cm-1_per_GPa": 3.4, "kinetic_energy_and_motion": "Al 82%"}, {"frequency_cm-1": 242, "symmetry": "A2u", "allowed_in": "neither Raman nor infrared", "gruneisen_parameter": 1.98, "slope_cm-1_per_GPa": 3.4, "kinetic_energy_and_motion": "Al 95%"}, {"frequency_cm-1": 244, "symmetry": "T2g", "allowed_in": "Raman", "gruneisen_parameter": 1.69, "slope_cm-1_per_GPa": 2.9, "kinetic_energy_and_motion": "Al 97%"}, {"frequency_cm-1": 246, "symmetry": "T2u", "allowed_in": "neither Raman nor infrared", "gruneisen_parameter": 2.16, "slope_cm-1_per_GPa": 3.7, "kinetic_energy_and_motion": "Al 90%"}, {"frequency_cm-1": 248, "symmetry": "Eg", "allowed_in": "Raman", "gruneisen_parameter": 2.04, "slope_cm-1_per_GPa": 3.5, "kinetic_energy_and_motion": "Al 100%"}, {"frequency_cm-1": 270, "symmetry": "T1u", "allowed_in": "infrared", "gruneisen_parameter": 1.38, "slope_cm-1_per_GPa": 2.6, "kinetic_energy_and_motion": "Al 92%"}, {"frequency_cm-1": 271, "symmetry": "T2g", "allowed_in": "Raman", "gruneisen_parameter": 1.38, "slope_cm-1_per_GPa": 2.6, "kinetic_energy_and_motion": "Al 93%"}, {"frequency_cm-1": 275, "symmetry": "T2g", "allowed_in": "Raman", "gruneisen_parameter": 1.75, "slope_cm-1_per_GPa": 3.4, "kinetic_energy_and_motion": "Al 100%"}, {"frequency_cm-1": 278, "symmetry": "A1g", "allowed_in": "Raman", "gruneisen_parameter": 1.74, "slope_cm-1_per_GPa": 3.4, "kinetic_energy_and_motion": "Al 100%"}, {"frequency_cm-1": 291, "symmetry": "T1u", "allowed_in": "infrared", "gruneisen_parameter": 1.88, "slope_cm-1_per_GPa": 3.8, "kinetic_energy_and_motion": "Al 90%"}, {"frequency_cm-1": 324, "symmetry": "A2u", "allowed_in": "neither Raman nor infrared", "gruneisen_parameter": 1.73, "slope_cm-1_per_GPa": 3.9, "kinetic_energy_and_motion": "Al 100%"}, {"frequency_cm-1": 346, "symmetry": "T1g", "allowed_in": "neither Raman nor infrared", "gruneisen_parameter": 1.54, "slope_cm-1_per_GPa": 3.7, "kinetic_energy_and_motion": "Al 99%"}, {"frequency_cm-1": 355, "symmetry": "T2u", "allowed_in": "neither Raman nor infrared", "gruneisen_parameter": 1.63, "slope_cm-1_per_GPa": 4.1, "kinetic_energy_and_motion": "Al 92%"}, {"frequency_cm-1": 371, "symmetry": "Eu", "allowed_in": "neither Raman nor infrared", "gruneisen_parameter": 1.74, "slope_cm-1_per_GPa": 4.5, "kinetic_energy_and_motion": "Al 89%"}, {"frequency_cm-1": 375, "symmetry": "A1g", "allowed_in": "Raman", "gruneisen_parameter": 1.7, "slope_cm-1_per_GPa": 4.5, "kinetic_energy_and_motion": "Al 100%"}, {"frequency_cm-1": 386, "symmetry": "T1u", "allowed_in": "infrared", "gruneisen_parameter": 1.75, "slope_cm-1_per_GPa": 4.7, "kinetic_energy_and_motion": "Al 92%"}, {"frequency_cm-1": 386, "symmetry": "T2g", "allowed_in": "Raman", "gruneisen_parameter": 1.6, "slope_cm-1_per_GPa": 4.3, "kinetic_energy_and_motion": "Al 100%"}, {"frequency_cm-1": 388, "symmetry": "Eg", "allowed_in": "Raman", "gruneisen_parameter": 1.51, "slope_cm-1_per_GPa": 4.1, "kinetic_energy_and_motion": "Al 100%"}], "bulk_modulus_GPa": 143}, "ground_state": {"method": "r²SCAN", "program": "dft", "energy_above_hull_meV_per_atom": 0, "magnetic_order": "none"}, "notes_on_the_results": {"notes": ["If it's really a metal, free electrons largely hide the infrared lines.", "A separate calculation of its harmonic spectrum, by frozen waves, found no imaginary mode at its own wavevectors."]}, "run_times": {"this_property": ["r²SCAN relaxation in a fixed cell, 3 runs (29 atoms, 6×6×6 k-mesh): from 18 s (2 steps) to 50 s (3 steps) on 16 vCPUs, summing to 93 s.", "r²SCAN DFPT Γ-point phonons with their ground state, 3 runs (29 atoms, 6×6×6 k-mesh): 77 to 93 min each on 16 vCPUs, summing to 4.3 h.", "Together these used 69 vCPU-hours."]}}